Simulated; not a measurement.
{"formula": "V3Rh3Pd2", "space_group": "Immm", "property": "electric field gradients and quadrupole couplings", "method": {"name": "r²SCAN", "program": "our DFT code", "known_error": "In our tests on 74 crystals, none a known magnet or with a U, 83 quadrupole couplings lay typically 10% from the measured ones, but small ones can be far off, and in four salts with nearly degenerate d orbitals Fe's Mössbauer splittings were mostly 1.6 to 3 times too large."}, "notes": ["The gradients are for atoms at rest. Vzz is the tensor's principal value of largest size. A coupling is the size of eQVzz/h, for the isotope's tabulated quadrupole moment Q (Stone, IAEA, INDC(NDS)-0833, 2021). A site's number counts its element's sites in the structure's order.", "The gradient at Pd is what is left of large parts that cancel. In our repeats of gradients over 0.3 × 10²¹ V/m² that passed our other checks, our DFT code's and VASP's sizes differed by over a quarter at 3 of 36 sites of Pd and 12 of 55 of Pt.", "The gradients are those of the magnetic state, whose order, uneven filling of the orbitals or slight distortion can give a site a gradient or an asymmetry that the structure's symmetry forbids. Where it makes a site's atoms differ, the largest is given. An NQR line leaves out the hyperfine field of that order, which would split it."], "caution": "Some of these results are doubtful; see the notes after them.", "values": {"sites": {"V1": {"Vzz_1e21_V_per_m2": 1.02, "asymmetry": 0.41, "Vzz_axis": "along a", "isotope": "51V", "quadrupole_coupling_size_MHz": 1.28, "highest_NQR_line_MHz": 0.269}, "V2": {"Vzz_1e21_V_per_m2": 0.8, "asymmetry": 0.46, "Vzz_axis": "along b", "isotope": "51V", "quadrupole_coupling_size_MHz": 1.01, "highest_NQR_line_MHz": 0.212}, "Rh1": {"Vzz_1e21_V_per_m2": 3.22, "asymmetry": 0.22}, "Rh2": {"Vzz_1e21_V_per_m2": 5.43, "asymmetry": 0.63}, "Pd": {"Vzz_1e21_V_per_m2": 3.43, "asymmetry": 0.48, "isotope": "105Pd", "quadrupole_coupling_size_MHz": 54.7, "highest_NQR_line_MHz": 15.7}}}, "structure": {"cell": {"a": 3.686, "b": 3.849, "c": 15.583}, "sites": [["V", "2a", 0, 0, 0], ["V", "4j", 0.5, 0, 0.3775], ["Rh", "2c", 0.5, 0.5, 0], ["Rh", "4j", 0.5, 0, 0.1204], ["Pd", "4i", 0, 0, 0.2534]], "relaxed_in": "r²SCAN", "starting_structure": "a calculated one from the Alexandria database"}, "ground_state": {"method": "r²SCAN", "program": "our DFT code", "energy_above_hull_meV_per_atom": 51, "magnetic_order": "antiferromagnetic"}, "notes_on_the_results": {"notes": ["By Löwdin's projections, V1's d orbitals hold 3.82 electrons, and dxy + dx²−y² − (dxz + dyz)/2 − dz² is +0.23, with z along the axis of Vzz; V2's d orbitals hold 3.79 electrons, and dxy + dx²−y² − (dxz + dyz)/2 − dz² is +0.02, with z along the axis of Vzz. These counts move charge from anions to cations, so they compare only between sites with like neighbours, and to about 0.03 electron. A positive imbalance makes Vzz more positive, but uneven p orbitals, which aren't counted, often outweigh it.", "At Rh1, Rh2 and Pd, a coarser mesh of k-points may change the gradient by up to a quarter, or by 0.04 × 10²¹ V/m² where it is small.", "The remaining notes are on the crystal's structure and ground state.", "Only some starts reach its moments, and DFT often gives such a metal moments that the real one lacks, so this one's may not be real."]}, "run_times": {"this_property": ["Our DFT code, r²SCAN single point with electric field gradients, 2 runs (16 atoms, spin-polarised): 71 s (400 k-points) and 2.0 min (864 k-points) on 16 vCPUs (AMD EPYC).", "Our DFT code, r²SCAN single point (16 atoms, 400 k-points, spin-polarised): 89 s on 16 vCPUs (AMD EPYC).", "Together these used 74 vCPU-minutes."]}}